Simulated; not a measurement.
{"case": "Cd in place of Al or Ga at the interface of AlN on GaN(0001)", "method": "The results below are calculated by density functional theory, and not measured. Each follows the name of its functional. The learned potential PET-MAD relaxed 72 starting structures. From its lowest and displacements of the best, r²SCAN in our DFT code (PAW, 500 eV, Gaussian smearing of 0.1 eV) relaxed 18 to 0.02 eV/Å on a shifted 4×4 k-mesh, and gave the listed sites' values on 10×10. The cell keeps the clean superlattice's size. HSE06, also in our DFT code, ran on the whole cell at r²SCAN's structures. Its value is its difference from r²SCAN on 4×4, added to r²SCAN's. Taking that on 3×3 instead moves the energies and shifts that are given by up to 0.01 eV. For 1 of HSE06's sites our DFT code warned that a state with a gap or unpaired electrons might lie lower, which wasn't pursued. Band edges are the bulk crystal's in the same functional, placed in the cell by the potential at its atoms. A site has spin only where a moment is given, but HSE06 also allows it on the others that have no wide gap. Nothing has spin–orbit coupling.", "check_against_measurements": "Eight partition energies, of B, P and As between Si or Ge and SiGe and of Be and Zn at junctions on GaAs and InP, were compared with values worked out from measured concentrations, after scaling to the measured alloy where that differed. r²SCAN had the preferred side right in all eight and missed them by 0.05 eV (root mean square), and HSE06 by 0.07 eV, against 0.12 eV for guessing no preference. Arsenic was tested only against Ge, and the values on Si are means over two ordered alloys, of which that with 25% Ge gave P no preference. No measurement tested the segregation energies to the interface itself, the shifts, the offsets, any interstitial, any other dopant or host, or any other sort of junction.", "numerical_checks": "In 13 cases at such junctions, r²SCAN single points in VASP came within 0.02 eV of our DFT code's for one segregation energy each and any shift, and a finer k-mesh moved those by up to 0.02 eV. A longer search found no lower site for that energy. In eight more, with Li, Na, Cu, Br, Tl, Pb, Sc and Cd, r²SCAN in VASP came within 0.03 eV.", "limits": "This is one ordered interface at 0 K, with one dopant atom in each cell. It has no steps, dislocations, vacancies, clusters or second phases, which can dominate a real sample, and nothing tests whether so much of the dopant would dissolve.", "interface": "Calculated figures here are r²SCAN's, unless another method is named. The cell is a coherent (0001) superlattice of 23 Å of GaN and 22 Å of AlN, in the wurtzite structure, at r²SCAN's lattice constant of GaN (a = 3.183 Å). The AlN is stretched by 2.4% in the plane. The two interfaces have opposite polarisation charges, and the doped one, in the cell's middle, has the AlN on the Ga-polar face. In the clean cell no carriers screen those charges, so an electron's energy changes by −0.52 eV/nm upwards through the GaN and by +0.58 through the AlN. These fields depend on the layers' thicknesses, and a dopant's carriers can screen them. The atoms and the period were relaxed in r²SCAN from the ideal lattice's sites. No intermixed or stepped interface was tried, and there are no dislocations.", "definitions": "The segregation energy is that of the cell with Cd on the lowest site found at the interface, less that with it on the lowest found in one side's interior, both in place of Al or Ga. It is negative where the dopant prefers the interface, which reaches from about 3.8 Å under the boundary to 2.5 Å over it. The boundary is the height at which GaN, below, meets AlN. The energies in sites count from that lowest site at the interface. Every cell is neutral and has one dopant, so in an interior too the dopants form a sheet. Its carriers can pass to the other side, 1 to 2 nm away, so that reference isn't a bulk crystal's at a set Fermi level. The shift is the rise that the dopant gives to the bands of AlN against those of GaN, from the electrostatic potential at each side's deep atoms, followed along its slope to the boundary. Only one of the cell's two interfaces is doped. An offset is the edge of AlN less that of GaN. Sites that replace different atoms are compared at the chemical potentials that the crystals GaN and AlN set. It wasn't tried in place of N or as an interstitial, where it may lie lower.", "warnings": ["There is no value at a lower density, so how far the results are from a lone dopant's is untested.", "Some of these results are doubtful; see the notes after them."], "dopant_density_in_1e14_per_cm2": 2.85, "segregation_energy_eV": {"from the interior of GaN": {"r2SCAN": -0.07, "HSE06": -0.03}, "from the interior of AlN": {"r2SCAN": -0.16, "HSE06": -0.11}}, "band_offset_shift_eV": {"r2SCAN": null, "HSE06": null}, "lowest_site_at_the_interface": {"relaxed_in": "r2SCAN", "place": "the second atomic layer of AlN", "sort": "in place of Al", "height_over_the_boundary_A": 1.6, "neighbours": "4 N at 2.16 to 2.17 Å", "replaces_atom": 77, "moment_muB": {"r2SCAN": 0.8}}, "partition_energy_eV": {"inside AlN less inside GaN": {"r2SCAN": 0.09, "HSE06": 0.08}}, "band_offsets_eV": {"r2SCAN": {"clean": {"valence": -0.5, "conduction": 1.51}}, "HSE06": {"clean": {"valence": -0.48, "conduction": 1.39}}}, "sites": [{"relaxed_in": "r2SCAN", "place": "the interior of GaN", "sort": "in place of Ga", "height_over_the_boundary_A": -11.3, "neighbours": "4 N at 2.15 to 2.16 Å", "replaces_atom": 37, "moment_muB": {"r2SCAN": 1.0}, "counts_as_the_interface": false, "energy_eV": {"r2SCAN": 0.07, "HSE06": 0.03}}, {"relaxed_in": "r2SCAN", "place": "the fifth atomic layer of GaN", "sort": "in place of Ga", "height_over_the_boundary_A": -6.1, "neighbours": "4 N at 2.15 to 2.16 Å", "replaces_atom": 53, "moment_muB": {"r2SCAN": 0.9}, "counts_as_the_interface": false, "energy_eV": {"r2SCAN": 0.05}}, {"relaxed_in": "r2SCAN", "place": "the third atomic layer of GaN", "sort": "in place of Ga", "height_over_the_boundary_A": -3.5, "neighbours": "4 N at 2.15 to 2.16 Å", "replaces_atom": 61, "moment_muB": {"r2SCAN": 0.9}, "counts_as_the_interface": true, "energy_eV": {"r2SCAN": 0.02}, "band_offset_shift_eV": {"r2SCAN": null}}, {"relaxed_in": "r2SCAN", "place": "the first atomic layer of GaN", "sort": "in place of Ga", "height_over_the_boundary_A": -0.9, "neighbours": "4 N at 2.15 to 2.17 Å", "replaces_atom": 69, "moment_muB": {"r2SCAN": 0.9}, "counts_as_the_interface": true, "energy_eV": {"r2SCAN": 0.01, "HSE06": 0.01}, "band_offset_shift_eV": {"r2SCAN": null, "HSE06": null}}, {"relaxed_in": "r2SCAN", "place": "the second atomic layer of AlN", "sort": "in place of Al", "height_over_the_boundary_A": 1.6, "neighbours": "4 N at 2.16 to 2.17 Å", "replaces_atom": 77, "moment_muB": {"r2SCAN": 0.8}, "counts_as_the_interface": true, "energy_eV": {"r2SCAN": 0.0, "HSE06": 0.0}, "band_offset_shift_eV": {"r2SCAN": null, "HSE06": null}}, {"relaxed_in": "r2SCAN", "place": "the interior of AlN", "sort": "in place of Al", "height_over_the_boundary_A": 11.4, "neighbours": "4 N at 2.16 to 2.17 Å", "replaces_atom": 109, "moment_muB": {"r2SCAN": 0.9}, "counts_as_the_interface": false, "energy_eV": {"r2SCAN": 0.16, "HSE06": 0.11}}], "change_in_an_electrons_potential_energy": {"about": "In r²SCAN, with the dopant on that lowest site: the median over the other atoms in slices of 4 Å, against the deep atoms of GaN.", "height_over_the_boundary_A": [-22, -18, -14, -10, -6, -2, 2, 5, 10, 14, 18, 21], "eV": [-0.22, -0.22, -0.11, 0.05, 0.24, 0.46, 0.37, 0.48, 0.32, 0.17, 0.01, -0.09]}, "why_null": ["For r²SCAN's shift, HSE06's shift and a shift in sites: the doped cell has a partly filled band or bent bands, so that the shift depends on where it's read."], "structures": {"about": "Cartesian positions in Å, both relaxed in r²SCAN. The doped one has the lowest site at the interface, and began from PET-MAD's relaxed structure. Atoms count from 1.", "cell": [[6.3656, 0.0, 0.0], [-3.1828, 5.5127, 0.0], [0.0, 0.0, 45.472]], "boundary_z": 23.05, "clean": ["N 0.000 1.838 0.713", "N -1.592 4.595 0.713", "N 3.182 1.838 0.712", "N 1.591 4.595 0.713", "Ga 1.591 0.920 1.349", "Ga -0.001 3.676 1.349", "Ga 4.774 0.920 1.349", "Ga 3.182 3.676 1.349", "N 1.591 0.919 3.311", "N -0.001 3.676 3.312", "N 4.774 0.919 3.312", "N 3.182 3.676 3.312", "Ga -0.001 1.838 3.937", "Ga -1.592 4.595 3.937", "Ga 3.182 1.838 3.937", "Ga 1.591 4.594 3.937", "N -0.001 1.838 5.900", "N -1.592 4.594 5.900", "N 3.182 1.838 5.900", "N 1.591 4.594 5.900", "Ga 1.591 0.919 6.526", "Ga -0.001 3.676 6.526", "Ga 4.774 0.919 6.526", "Ga 3.182 3.676 6.526", "N 1.591 0.919 8.490", "N -0.001 3.676 8.490", "N 4.774 0.919 8.490", "N 3.182 3.676 8.490", "Ga -0.001 1.838 9.115", "Ga -1.592 4.594 9.115", "Ga 3.182 1.838 9.115", "Ga 1.591 4.594 9.115", "N -0.001 1.838 11.079", "N -1.592 4.594 11.079", "N 3.182 1.838 11.079", "N 1.591 4.594 11.079", "Ga 1.591 0.919 11.705", "Ga -0.001 3.676 11.705", "Ga 4.773 0.919 11.705", "Ga 3.182 3.676 11.705", "N 1.590 0.919 13.668", "N -0.001 3.676 13.668", "N 4.773 0.919 13.668", "N 3.182 3.676 13.668", "Ga -0.001 1.838 14.294", "Ga -1.593 4.594 14.294", "Ga 3.182 1.838 14.294", "Ga 1.590 4.594 14.294", "N -0.001 1.838 16.258", "N -1.593 4.594 16.258", "N 3.182 1.838 16.258", "N 1.590 4.594 16.258", "Ga 1.590 0.919 16.884", "Ga -0.001 3.675 16.884", "Ga 4.773 0.919 16.884", "Ga 3.181 3.675 16.884", "N 1.590 0.919 18.848", "N -0.001 3.675 18.848", "N 4.773 0.919 18.848", "N 3.181 3.675 18.848", "Ga -0.001 1.838 19.473", "Ga -1.593 4.594 19.473", "Ga 3.181 1.837 19.473", "Ga 1.590 4.594 19.473", "N -0.001 1.837 21.437", "N -1.593 4.594 21.437", "N 3.181 1.837 21.437", "N 1.590 4.594 21.437", "Ga 1.590 0.919 22.066", "Ga -0.001 3.675 22.065", "Ga 4.773 0.918 22.066", "Ga 3.181 3.675 22.066", "N 1.590 0.918 24.035", "N -0.002 3.675 24.034", "N 4.773 0.918 24.034", "N 3.181 3.675 24.034", "Al -0.002 1.837 24.591", "Al -1.593 4.594 24.591", "Al 3.181 1.837 24.591", "Al 1.590 4.594 24.591", "N -0.001 1.837 26.488", "N -1.593 4.593 26.489", "N 3.181 1.837 26.489", "N 1.590 4.593 26.488", "Al 1.590 0.918 27.055", "Al -0.001 3.675 27.055", "Al 4.773 0.918 27.055", "Al 3.182 3.675 27.055", "N 1.590 0.918 28.951", "N -0.001 3.675 28.951", "N 4.773 0.918 28.951", "N 3.182 3.675 28.951", "Al -0.001 1.837 29.517", "Al -1.592 4.594 29.517", "Al 3.182 1.837 29.517", "Al 1.590 4.594 29.517", "N -0.001 1.837 31.413", "N -1.592 4.594 31.413", "N 3.182 1.837 31.413", "N 1.590 4.594 31.413", "Al 1.591 0.919 31.979", "Al -0.001 3.675 31.979", "Al 4.773 0.919 31.979", "Al 3.182 3.675 31.978", "N 1.591 0.919 33.874", "N -0.001 3.675 33.874", "N 4.774 0.919 33.874", "N 3.182 3.675 33.874", "Al -0.001 1.838 34.440", "Al -1.592 4.594 34.440", "Al 3.182 1.838 34.440", "Al 1.591 4.594 34.440", "N -0.001 1.838 36.336", "N -1.592 4.594 36.336", "N 3.182 1.838 36.336", "N 1.591 4.594 36.336", "Al 1.591 0.919 36.902", "Al -0.001 3.676 36.902", "Al 4.774 0.919 36.902", "Al 3.182 3.676 36.902", "N 1.591 0.920 38.798", "N -0.001 3.676 38.798", "N 4.774 0.919 38.798", "N 3.182 3.676 38.798", "Al -0.001 1.838 39.364", "Al -1.592 4.595 39.364", "Al 3.182 1.838 39.364", "Al 1.591 4.595 39.364", "N -0.001 1.838 41.260", "N -1.592 4.595 41.260", "N 3.182 1.838 41.260", "N 1.591 4.595 41.260", "Al 1.591 0.919 41.826", "Al -0.001 3.676 41.826", "Al 4.774 0.919 41.826", "Al 3.182 3.676 41.826", "N 1.591 0.920 43.722", "N -0.001 3.676 43.722", "N 4.774 0.920 43.722", "N 3.182 3.676 43.722", "Al 0.000 1.838 44.286", "Al -1.592 4.595 44.286", "Al 3.182 1.838 44.286", "Al 1.591 4.595 44.287"], "doped": ["N -0.001 1.836 0.717", "N -1.593 4.593 0.717", "N 3.181 1.836 0.717", "N 1.590 4.593 0.717", "Ga 1.589 0.918 1.344", "Ga -0.002 3.674 1.344", "Ga 4.772 0.918 1.344", "Ga 3.181 3.674 1.344", "N 1.590 0.917 3.305", "N -0.001 3.674 3.305", "N 4.773 0.917 3.305", "N 3.182 3.674 3.305", "Ga 0.000 1.836 3.930", "Ga -1.591 4.592 3.930", "Ga 3.183 1.836 3.930", "Ga 1.591 4.592 3.930", "N -0.001 1.836 5.887", "N -1.593 4.593 5.887", "N 3.181 1.836 5.887", "N 1.590 4.593 5.887", "Ga 1.590 0.918 6.516", "Ga -0.002 3.674 6.516", "Ga 4.772 0.918 6.516", "Ga 3.181 3.674 6.516", "N 1.590 0.918 8.469", "N -0.001 3.674 8.469", "N 4.773 0.918 8.469", "N 3.181 3.674 8.469", "Ga -0.001 1.836 9.100", "Ga -1.593 4.593 9.100", "Ga 3.182 1.836 9.100", "Ga 1.590 4.593 9.100", "N -0.002 1.836 11.052", "N -1.593 4.593 11.053", "N 3.181 1.837 11.053", "N 1.590 4.593 11.053", "Ga 1.590 0.918 11.684", "Ga -0.002 3.674 11.684", "Ga 4.773 0.918 11.684", "Ga 3.181 3.674 11.686", "N 1.590 0.918 13.636", "N -0.002 3.674 13.636", "N 4.773 0.918 13.636", "N 3.181 3.674 13.638", "Ga -0.002 1.836 14.269", "Ga -1.592 4.593 14.269", "Ga 3.181 1.835 14.269", "Ga 1.589 4.593 14.269", "N -0.002 1.837 16.220", "N -1.591 4.594 16.220", "N 3.181 1.834 16.220", "N 1.588 4.594 16.220", "Ga 1.588 0.919 16.856", "Ga -0.002 3.672 16.856", "Ga 4.774 0.919 16.856", "Ga 3.181 3.674 16.845", "N 1.587 0.919 18.809", "N -0.002 3.671 18.809", "N 4.775 0.919 18.809", "N 3.181 3.674 18.789", "Ga -0.002 1.837 19.456", "Ga -1.599 4.589 19.432", "Ga 3.181 1.843 19.432", "Ga 1.595 4.590 19.432", "N -0.002 1.837 21.425", "N -1.605 4.586 21.376", "N 3.181 1.850 21.376", "N 1.601 4.586 21.376", "Ga 1.610 0.906 22.021", "Ga -0.002 3.699 22.024", "Ga 4.751 0.906 22.024", "Ga 3.180 3.674 22.052", "N 1.760 0.819 23.941", "N -0.003 3.869 23.942", "N 4.603 0.821 23.942", "N 3.179 3.675 24.043", "Cd -0.004 1.838 24.667", "Al -1.594 4.591 24.624", "Al 3.182 1.838 24.624", "Al 1.587 4.594 24.622", "N -0.001 1.836 26.836", "N -1.591 4.594 26.537", "N 3.181 1.834 26.537", "N 1.586 4.595 26.537", "Al 1.601 0.911 27.172", "Al -0.001 3.687 27.171", "Al 4.761 0.911 27.171", "Al 3.180 3.674 27.119", "N 1.614 0.904 29.066", "N -0.002 3.702 29.066", "N 4.749 0.904 29.066", "N 3.181 3.674 29.027", "Al -0.001 1.836 29.551", "Al -1.593 4.593 29.617", "Al 3.181 1.836 29.617", "Al 1.590 4.593 29.617", "N -0.001 1.836 31.475", "N -1.598 4.590 31.509", "N 3.181 1.842 31.509", "N 1.595 4.590 31.509", "Al 1.585 0.920 32.044", "Al -0.001 3.668 32.044", "Al 4.778 0.921 32.044", "Al 3.181 3.674 32.064", "N 1.588 0.918 33.945", "N -0.001 3.672 33.945", "N 4.775 0.918 33.945", "N 3.182 3.674 33.957", "Al -0.001 1.836 34.499", "Al -1.591 4.593 34.496", "Al 3.182 1.835 34.496", "Al 1.589 4.593 34.496", "N -0.001 1.836 36.397", "N -1.592 4.593 36.396", "N 3.182 1.835 36.396", "N 1.589 4.593 36.396", "Al 1.591 0.917 36.945", "Al -0.001 3.674 36.945", "Al 4.773 0.917 36.945", "Al 3.182 3.674 36.942", "N 1.590 0.917 38.844", "N -0.001 3.674 38.844", "N 4.773 0.917 38.844", "N 3.182 3.674 38.842", "Al -0.001 1.836 39.392", "Al -1.593 4.592 39.392", "Al 3.182 1.836 39.392", "Al 1.591 4.592 39.392", "N -0.001 1.836 41.291", "N -1.593 4.592 41.291", "N 3.182 1.836 41.291", "N 1.590 4.592 41.291", "Al 1.590 0.917 41.840", "Al -0.001 3.674 41.840", "Al 4.773 0.917 41.840", "Al 3.182 3.674 41.840", "N 1.590 0.917 43.739", "N -0.001 3.674 43.739", "N 4.773 0.917 43.739", "N 3.182 3.673 43.739", "Al -0.001 1.836 44.287", "Al -1.592 4.592 44.287", "Al 3.182 1.836 44.287", "Al 1.590 4.592 44.287"]}, "notes_on_the_results": {"warnings": ["The clean cell has a built-in field, so its band edges are followed to the boundary, and in r²SCAN its offsets change by 0.11 eV for each Å by which that is placed differently.", "The cell's built-in field acts on any carriers that the dopant frees, so its values depend on the layers' thickness."]}, "run_times": ["r²SCAN relaxation in our DFT code, 25 runs (144 atoms): 68 to 303 s each on 16 vCPUs (AMD EPYC, Intel Xeon).", "search of the dopant's sites with the learned potential PET-MAD (144 atoms): 240 s on 16 vCPUs (AMD EPYC).", "r²SCAN single point in our DFT code, 19 runs (4 to 144 atoms): 5 to 404 s each on 16 vCPUs (AMD EPYC, Intel Xeon).", "r²SCAN single point in our DFT code, 6 runs (144 atoms): 319 to 474 s each on 32 vCPUs (AMD EPYC).", "HSE06 single point in our DFT code, 4 runs (4 to 144 atoms): 8 to 205 s each on 16 vCPUs (AMD EPYC).", "HSE06 single point in our DFT code, 8 runs (144 atoms): 213 to 1,050 s each on 32 vCPUs (AMD EPYC).", "r²SCAN band edges of a bulk crystal in our DFT code, 4 runs (4 atoms): 4 to 8 s each on 16 vCPUs (AMD EPYC).", "HSE06 band edges of a bulk crystal in our DFT code, 2 runs (4 atoms): 8 to 10 s each on 16 vCPUs (AMD EPYC)."]}